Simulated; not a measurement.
{"formula": "YTa3Se6", "space_group": "P6_322", "property": "refractive index and optical absorption", "method": {"name": "r²SCAN with spin–orbit coupling, by independent particles, with the shift that would give HSE06's gap without the coupling, and without excitons, local fields or phonons", "program": "dft", "known_error": "In our tests it missed 15 measured gaps of compounds of Tl, Pb or Bi by 0.4 eV on average, mostly too low, and eight refractive indices were 4% too high."}, "notes": ["Each transition is smeared by 0.1 eV, which limits how well an onset is placed.", "The remaining notes are on the crystal's structure and ground state.", "With spin–orbit coupling a gap in r²SCAN is usually too narrow, so it needn't be nearer the real one than the gap without."], "caution": "The crystal's structure or ground state is in some doubt; see the notes after the results.", "values": {"refractive_index_at_long_wavelengths": 3.48, "electronic_permittivity": 12.1, "refractive_index_at_589_nm": 4.16, "refractive_index_at_589_nm_by_polarisation": {"across c": 4.49, "along c": 3.46}, "birefringence_at_long_wavelengths": 0.399, "birefringence_at_589_nm": 1.033, "abbe_number": null, "onset_of_direct_absorption_at_1_per_μm_eV": 1.33, "onset_above_band_gap_eV": 0.64, "onset_of_direct_absorption_at_10_per_μm_eV": 1.75, "direct_absorption_at_589_nm_per_μm": 32, "efficiency_of_an_ideal_solar_cell_0.5_μm_thick_by_direct_absorption_percent": 14.5}, "structure": {"cell": {"a": 6.035, "c": 14.357}, "sites": [["Y", "2c", "1/3", "2/3", 0.25], ["Ta", "2a", 0, 0, 0], ["Ta", "4f", "1/3", "2/3", 0.0014], ["Se", "12i", 0.0076, 0.334, 0.8843]], "relaxed_in": "r²SCAN", "starting_structure": "a guess, made by putting other elements into another crystal's structure, and relaxing or resizing it with learned potentials"}, "ground_state": {"method": "r²SCAN", "program": "dft", "energy_above_hull_meV_per_atom": 0, "magnetic_order": "none"}, "notes_on_the_results": {"notes": ["Every transition is moved up by 0.34 eV, which without the coupling would make the least direct gap 1.25 eV, as in HSE06. The coupling narrows r²SCAN's least direct gap by 0.25 eV, to 0.67 eV, which the shift makes 1.00 eV. It narrows r²SCAN's band gap by 0.11 eV, and the same change turns the 0.80 eV in HSE06 into 0.69 eV.", "Direct absorption that is under 1 per μm, but can still matter in a thick piece, begins at the least direct gap of 1.00 eV.", "Some polarisation reaches 1 per μm at 1.05 eV, and at 1.43 eV all of them do, a spread of 0.38 eV. By axis, it is first reached at 1.43 eV across c and 1.05 eV along c.", "Up to 8 eV, the mean ε₂, smoothed by 0.1 eV, has peaks of 13 at 2.3 eV and 10 at 5.5 eV.", "Light of 589 nm lies above the direct gap, so the index there is the real part of a complex one, which we haven't tested and which can change fast with the wavelength. The mean index doesn't rise from 656 nm to 486, where it is 4.53 and 3.39, so it has no Abbe number.", "Sunlight (AM1.5G) offers 60.9 mA/cm² above the band gap of 0.69 eV, of which a film 500 nm thick on a mirror, with no reflection at its front, absorbs 39.1 by direct transitions. With only the radiative loss of a perfect absorber with that gap, a film's efficiency would be 14.5%. With so indirect a gap a real film also absorbs with a phonon's help, as silicon does, and could be far more efficient.", "Without the coupling, by the same functional and shift, absorption would reach 1 per μm at 1.38 eV, which is 0.58 eV above its band gap of 0.80 eV; the spread between polarisations would be 0.37 eV; at 589 nm the absorption would be 35 per μm and the index 4.33; a film's efficiency would be 15.5%.", "The onsets share the error of HSE06's gap. In our tests on 27 semiconductors to which it gave under 1 eV, HSE06 missed the measured gap by 0.2 eV on average.", "The remaining notes are on the crystal's structure and ground state.", "The ground state's band edges weren't searched for again with spin–orbit coupling, so its gap with that may be too wide.", "At its size, the gap in r²SCAN is typically 20 to 40% too narrow, by our tests, and can be under half the real one."]}, "run_times": {"this_property": ["HSE06 single point with band energies (20 atoms, 50 k-points, bands at 5 k-points): 2.0 min on 32 vCPUs (Intel Xeon).", "HSE06 single point (20 atoms, 50 k-points): 50 s on 16 vCPUs (Intel Xeon).", "r²SCAN+SOC single point with band energies (20 atoms, 50 k-points, with a search for the band edges over many further k-points): 70 s on 16 vCPUs (Intel Xeon).", "r²SCAN+SOC single point with independent-particle optics (20 atoms, 108 k-points, 2,916-point k-mesh for the optics, 542 bands): 55 min on 16 vCPUs (Intel Xeon).", "r²SCAN single point with independent-particle optics (20 atoms, 108 k-points, 2,916-point k-mesh for the optics, 271 bands): 1.9 min on 16 vCPUs (AMD EPYC).", "r²SCAN single point with independent-particle optics (20 atoms, 108 k-points, 271 bands, k·p interpolation between the k-points): 5.4 min on 4 vCPUs (Intel Xeon).", "Together these used 17 vCPU-hours."]}}